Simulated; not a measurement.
{"formula": "AgCl", "space_group": "Fm-3m", "property": "surface energy and band edges", "of": {"face": "(1 0 0)", "termination": "AgCl, with AgCl at 2.77 Å beneath it as cut"}, "method": {"name": "r²SCAN on a slab, with HSE06 for the band edges that are marked so", "program": "our DFT code", "known_error": "In our tests on ten faces, ionisation energies were on average 0.4 eV off in HSE06 and 0.8 in r²SCAN, and up to 1.1 and 1.7 too low (MgO), and seven faces' affinities 0.3 and 0.4 eV off on average, and up to 0.9 and 1.2; the surface energy is untested."}, "notes": ["The cut breaks 13.0 Ag–Cl (2.77 Å) bonds per nm², for the two new faces together.", "The slab is bare and stoichiometric. A learned potential (PET-OMat) chose its cut and starting positions, from which r²SCAN relaxed it, with its middle held. A reconstruction may have been missed.", "The remaining notes are on the crystal's structure and ground state.", "r²SCAN puts Cu's and Ag's filled d levels too high, so such a compound's gap is typically 1 to 2 eV too narrow, and can close."], "caution": "The crystal's structure or ground state is in some doubt; see the notes after the results.", "structure": {"cell": {"a": 5.546}, "sites": [["Ag", "4a", 0, 0, 0], ["Cl", "4b", 0.5, 0.5, 0.5]], "relaxed_in": "r²SCAN", "starting_structure": "a measured one from the Crystallography Open Database", "slab": {"atoms": 32, "thickness_A": 22.2, "surface_cell": {"a": 3.92, "b": 7.84, "gamma": 90.0}}}, "values": {"surface_energy_J_per_m2": 0.21, "ionisation_energy_eV": 5.7, "electron_affinity_eV": 4.22, "ionisation_energy_hse06_eV": 6.36, "electron_affinity_hse06_eV": 3.95, "gap_at_face_eV": 1.48, "tensile_surface_stress_averaged_over_directions_N_per_m": 0.7, "outer_atoms_move_out_from_slab_middle_A": {"Ag": -0.06, "Cl": 0.12}}, "measured": ["Measured on AgCl (Fm-3m): electron affinity 3 eV.", "Measured on AgCl (Fm-3m): ionisation energy 6 eV (photoemission threshold).", "Measured on AgCl (Fm-3m): ionisation energy 7.55 eV (UPS)."], "ground_state": {"method": "r²SCAN", "program": "our DFT code", "energy_above_hull_meV_per_atom": 0, "magnetic_order": "none"}, "notes_on_the_results": {"notes": ["Relaxing doubles the face's cell.", "The remaining notes are on the crystal's structure and ground state.", "Only estimates put some other structures of this formula higher, so one may still be lower. They rest partly on a stored DFT result in VASP's r²SCAN+rVV10, shifted by a fit to the scale of our DFT code's r²SCAN, and partly on structures that a learned potential relaxed, and DFT didn't."]}, "run_times": {"this_property": ["The learned potential PET-OMat, first guess at the structure, which DFT may not use (2 atoms): 10 s on 4 vCPUs (AMD EPYC).", "The learned potential PET-OMat, screening and relaxations of candidate slabs, 3 runs (at most 128 atoms): from 81 s (1 face) to 3.4 min (7 faces) on 16 vCPUs (AMD EPYC), summing to 6.4 min.", "Our DFT code, r²SCAN relaxation in a fixed cell (24 atoms, 15 k-points, cell with vacuum, 9 steps): 50 s on 16 vCPUs (Intel Xeon).", "Our DFT code, r²SCAN single point (24 atoms, 18 k-points, cell with vacuum): 3 s on one H100 GPU.", "Our DFT code, r²SCAN single point, 3 runs: from 5 s (2 atoms, 312 k-points) to 6 s (4 atoms, 162 k-points) on 4 vCPUs (Intel Xeon), summing to 16 s.", "Our DFT code, r²SCAN relaxation in a fixed cell, 7 runs (cell with vacuum): from 22 s (22 atoms, 15 k-points, 2 steps) to 64 s (48 atoms, 9 k-points, 5 steps) on 16 vCPUs, summing to 5.1 min.", "Our DFT code, r²SCAN single point, 6 runs (cell with vacuum): from 19 s (22 atoms, 24 k-points) to 50 s (36 atoms, 9 k-points) on 16 vCPUs (Intel Xeon), summing to 3.0 min.", "Our DFT code, r²SCAN single point, 5 runs (cell with vacuum): from 14 s (24 atoms, 8 k-points) to 47 s (36 atoms, 4 k-points) on 4 vCPUs (Intel Xeon), summing to 2.3 min.", "Our DFT code, r²SCAN single point with band energies, 4 runs (cell with vacuum): from 45 s to 93 s (both of those: 48 atoms, 9 k-points, bands at 20 k-points) on 16 vCPUs, summing to 4.3 min.", "Our DFT code, r²SCAN single point with band energies, 2 runs (2 atoms, bands at 1 k-point): 4 s (7×7×7 k-mesh) and 4 s (6×6×6 k-mesh) on 4 vCPUs (Intel Xeon).", "Our DFT code, HSE06 single point with band energies (2 atoms, 7×7×7 k-mesh, bands at 2 k-points): 15 s on 16 vCPUs (Intel Xeon).", "Our DFT code, HSE06 single point, 4 runs (cell with vacuum): from 25 s (16 atoms, 12 k-points) to 1.9 min (36 atoms, 4 k-points) on 16 vCPUs, summing to 5.7 min.", "Together these used 7.0 vCPU-hours and 3 s of an H100.", "These runs were for 4 cuts of its faces together."]}}